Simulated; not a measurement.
{"formula": "Hf2TiPd4Sb4", "space_group": "I-42m", "property": "effective masses", "method": {"name": "r²SCAN without spin–orbit coupling or phonons, as the bare bands' conductivity masses, averaged over each edge's carriers at 300 K", "program": "The DFT code and BoltzTraP2 26.3.1", "known_error": "In our tests against HSE06 with spin–orbit coupling, r²SCAN's mean masses were 8% off for the electrons of 12 semiconductors and 13% off for the holes of nine, which were mostly too light."}, "notes": ["A carrier's mass is the harmonic mean over directions.", "The distance to the next band is the least at one k-point, among the states within 0.1 eV of the edge.", "Spin–orbit coupling on its heavy atoms can change the masses markedly.", "Coordinates of k are in the reciprocal axes of the conventional cell."], "caution": "The crystal's structure or ground state is in some doubt; see the notes after the results.", "values": {"electron_mass_mₑ": 1.0, "electron_masses_by_direction_mₑ": {"in the ab plane": 0.82, "along c": 1.9}, "electron_density_of_states_mass_mₑ": 2.2, "effective_density_of_conduction_states_at_300_K_per_cm3": 8.2e+19, "conduction_bottom_at": "zone-boundary point k = (0, 0, 1)", "distance_to_the_next_conduction_band_eV": 0.0, "hole_mass_mₑ": 0.57, "hole_masses_by_direction_mₑ": {"in the ab plane": 0.38, "along c": 24}, "hole_density_of_states_mass_mₑ": 1.8, "effective_density_of_valence_states_at_300_K_per_cm3": 5.8e+19, "valence_top_at": "zone-boundary point k = (0.5, 0.5, 0)", "distance_to_the_next_valence_band_eV": 0.35}, "structure": {"cell": {"a": 6.278, "c": 12.354}, "sites": [["Hf", "4d", 0, 0.5, 0.25], ["Ti", "2a", 0, 0, 0], ["Pd", "8i", 0.2343, 0.2343, 0.1268], ["Sb", "4c", 0, 0.5, 0], ["Sb", "4e", 0, 0, 0.2635]], "relaxed_in": "r²SCAN", "starting_structure": "a calculated one from the Open Quantum Materials Database"}, "ground_state": {"method": "r²SCAN", "program": "dft", "energy_above_hull_meV_per_atom": 4, "magnetic_order": "none"}, "notes_on_the_results": {"notes": ["The remaining notes are on the crystal's structure and ground state.", "Without spin–orbit coupling, a narrow gap in r²SCAN of a compound of Sb, Te, Hg or Tl can be too wide as well as too narrow."]}, "run_times": {"this_property": ["r²SCAN single point with band energies, 2 runs (11 atoms, 5×5×5 k-mesh): 18 s (bands at 1 k-point) and 31 s (bands at 30 k-points) on 4 vCPUs (AMD EPYC).", "r²SCAN single point with band energies, 5 runs (11 atoms, 5×5×5 k-mesh): from 27 s (bands at 186 k-points) to 48 s (bands at 320 k-points) on 16 vCPUs (AMD EPYC), summing to 2.9 min.", "BoltzTraP2, band interpolation and Boltzmann transport (11 atoms, 8 bands, 677 irreducible k-points): 20 s on 4 vCPUs (AMD EPYC).", "Together these used 50 vCPU-minutes."]}}